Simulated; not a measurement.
{"formula": "CsNaRuCl6", "space_group": "C2", "property": "electric field gradients and quadrupole couplings", "method": {"name": "r²SCAN+rVV10", "program": "dft", "known_error": "In our tests on 74 crystals, none a known magnet or with a U, 83 quadrupole couplings lay typically 10% from the measured ones, but small ones can be far off, and in four salts with nearly degenerate d orbitals Fe's Mössbauer splittings were mostly 1.6 to 3 times too large."}, "notes": ["The gradients are for atoms at rest. Vzz is the tensor's principal value of largest size. A coupling is the size of eQVzz/h, for the isotope's tabulated quadrupole moment Q (Stone, IAEA, INDC(NDS)-0833, 2021). A site's number counts its element's sites in the structure's order.", "The gradients are those of the magnetic state, whose order, uneven filling of the orbitals or slight distortion can give a site a gradient or an asymmetry that the structure's symmetry forbids. Where it makes a site's atoms differ, the largest is given. An NQR line leaves out the hyperfine field of that order, which would split it.", "The remaining notes are on the crystal's structure and ground state.", "Without a U, the gap in r²SCAN+rVV10 of a compound with moments on an open d shell can be several times too narrow.", "r²SCAN+rVV10 can choose the wrong magnetic order, or give one to a crystal that really has none."], "caution": "The crystal's structure or ground state is in some doubt; see the notes after the results.", "values": {"sites": {"Cs": {"Vzz_1e21_V_per_m2": -5.97, "asymmetry": 0.4, "isotope": "133Cs", "quadrupole_coupling_size_MHz": 0.495, "highest_NQR_line_MHz": 0.104}, "Na": {"Vzz_1e21_V_per_m2": -0.5, "asymmetry": 0.74, "isotope": "23Na", "quadrupole_coupling_size_MHz": 1.27, "highest_NQR_line_MHz": 0.691}, "Ru": {"Vzz_1e21_V_per_m2": 20.3, "asymmetry": 0.55, "isotope": "101Ru", "quadrupole_coupling_size_MHz": 226, "highest_NQR_line_MHz": 64.4}, "Cl1": {"Vzz_1e21_V_per_m2": 18.2, "asymmetry": 0.17, "Vzz_axis": "towards a neighbouring Ru", "isotope": "35Cl", "quadrupole_coupling_size_MHz": 36.0, "highest_NQR_line_MHz": 18.1}, "Cl2": {"Vzz_1e21_V_per_m2": 17.6, "asymmetry": 0.1, "Vzz_axis": "towards a neighbouring Ru", "isotope": "35Cl", "quadrupole_coupling_size_MHz": 34.8, "highest_NQR_line_MHz": 17.4}, "Cl3": {"Vzz_1e21_V_per_m2": 18.6, "asymmetry": 0.25, "Vzz_axis": "towards a neighbouring Ru", "isotope": "35Cl", "quadrupole_coupling_size_MHz": 36.7, "highest_NQR_line_MHz": 18.6}}}, "structure": {"cell": {"a": 6.935, "b": 11.113, "c": 7.461, "beta": 92.14}, "sites": [["Cs", "2a", 0, 0, 0], ["Na", "2b", 0, 0.6847, 0.5], ["Ru", "2b", 0, 0.3326, 0.5], ["Cl", "4c", 0.1499, 0.4833, 0.6718], ["Cl", "4c", 0.1609, 0.1884, 0.6758], ["Cl", "4c", 0.2458, 0.8269, 0.7007]], "relaxed_in": "r²SCAN+rVV10", "starting_structure": "a calculated one from the Alexandria database"}, "ground_state": {"method": "r²SCAN+rVV10", "program": "dft", "energy_above_hull_meV_per_atom": 82, "magnetic_order": "antiferromagnetic"}, "notes_on_the_results": {"notes": ["By Löwdin's projections, Cl1's p orbital along the axis of Vzz holds 1.60 electrons, and the two across it 1.91 each on average; Cl2's p orbital along the axis of Vzz holds 1.61 electrons, and the two across it 1.90 each on average; Cl3's p orbital along the axis of Vzz holds 1.61 electrons, and the two across it 1.92 each on average. These counts move charge from anions to cations, so they compare only between sites with like neighbours, and to about 0.03 electron. In our tests such counts followed large changes of a gradient, but not always those of about 10%.", "The remaining notes are on the crystal's structure and ground state.", "The crystal's relaxation began in space group P312 with 9 atoms in the primitive cell, and didn't keep that symmetry.", "The ground state leaves out spin–orbit coupling, which is strong on Ru, and can change or remove the moments, and with them the order and any gap."]}, "run_times": {"this_property": ["r²SCAN+rVV10 single point with electric field gradients (18 atoms, 72 k-points, spin-polarised): 1.9 min on 16 vCPUs (Intel Xeon).", "r²SCAN+rVV10 single point (18 atoms, 72 k-points, spin-polarised): 1.8 min on 16 vCPUs (Intel Xeon).", "Together these used 59 vCPU-minutes."]}}